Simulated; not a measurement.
{"formula": "NaLi2CrF6", "space_group": "R3", "property": "magnetic ground state among collinear orders", "method": {"name": "r²SCAN+U (U = 1 eV on Cr)", "program": "dft", "known_error": "On oxides and halides with a U in our tests, it told rightly whether a magnet has a net moment or is an antiferromagnet in 158 of 184, missed measured ordered moments by 0.3 μB on average, and gave an order to 10 of 11 that really have none. Its competing phases and elements may have used any of our builds. Put on one zero, their energies agreed within 0.13 meV per atom in nine of ten, but about one magnetic run in fifty ended in another state."}, "notes": ["The moments are spins alone, and a site's is that within a sphere whose radius is about 0.4 of its atom's shortest bond.", "In our tests on five chlorides and bromides, the gap in r²SCAN with a U was up to 1.5 eV too narrow. We have tested no fluoride, whose gap may be several eV too narrow."], "caution": "Some of these results are doubtful; see the notes after them.", "values": {"magnetic_order": "ferromagnetic", "kind_of_order_is_decided_in_this_method": false, "net_moment_μB_per_formula_unit": 3.0, "magnetisation_T": 0.32, "site_moments_μB": {"Cr": 2.41}, "list_of_orders": [{"order": "parallel spins", "energy_meV_per_magnetic_atom": 0}, {"order": "spins opposed in 2/3 of the Cr–Cr pairs at 5.13 Å and 1/3 at 5.58 Å", "energy_meV_per_magnetic_atom": 0.1}, {"order": "spins opposed in none of the Cr–Cr pairs at 5.13 Å and all at 5.58 Å", "energy_meV_per_magnetic_atom": 0.1}, {"order": "spins opposed in 2/3 of the Cr–Cr pairs at 5.13 Å and 2/3 at 5.58 Å", "energy_meV_per_magnetic_atom": 0.1}]}, "structure": {"cell": {"a": 5.131, "c": 14.176}, "sites": [["Na", "3a", 0, 0, 0], ["Li", "3a", 0, 0, 0.2052], ["Li", "3a", 0, 0, 0.7184], ["Cr", "3a", 0, 0, 0.5115], ["F", "9b", 0.0149, 0.3449, 0.107], ["F", "9b", 0.058, 0.6972, 0.2615]], "relaxed_in": "r²SCAN+U (U = 1 eV on Cr)", "starting_structure": "a calculated one from the Alexandria database"}, "ground_state": {"method": "r²SCAN+U", "program": "dft", "energy_above_hull_meV_per_atom": 23}, "notes_on_the_results": {"notes": ["By their coarse meshes of k-points, the list's energies can be several meV off.", "The lowest orders that were compared lie within 1 meV per magnetic atom of each other, so in this method the crystal would order only below about 10 K, if at all, unless other pairs of spins couple more strongly.", "The magnetic order is undecided, since the lowest states are too close to rank with confidence. One of them has opposed spins and no net moment, and the values are for another.", "This is the lowest state found from five collinear starts. The list's distances and energies, per Cr, are from rougher runs with fewer k-points, on the structure relaxed from parallel spins. With the full k-points, and relaxed only where that promised a gain, the best other state lies 0.1 meV per Cr higher. In the rougher runs, an opposed order at +0.1 meV per Cr has a gap in r²SCAN+U that is 0.08 eV wider than parallel spins'. The list leaves out the state without moments, which lies at +3641."]}}